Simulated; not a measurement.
{"material": "amorphous Zr₄₇Hf₂₉Y₁₉Ti₅ oxide", "family": "amorphous high-κ oxides", "design": {"base": "Zr", "second": "Hf", "second_percent": 29, "third": "Y", "third_percent": 19, "fourth": "Ti", "fourth_percent": 5, "nitrogen": 0}, "nominal_atomic_percent": {"Hf": 9.98, "O": 65.58, "Ti": 1.72, "Y": 6.54, "Zr": 16.18}, "method": "One cell of this glass, which learned potentials quenched from the melt and DFT then relaxed. One cell's values scatter about the glass's. Springs kept the hot anions from pairing. So fast a quench leaves more disorder than a real glass has, and the composition may really crystallise or unmix. VASP then calculated the cells in r²SCAN+rVV10 at one k-point, without spin. A cell counts as relaxed if no force is over 0.15 eV/Å. A learned potential proposes how the ions follow a strain or a field, and directions in which it slides are pinned. That can leave one cell's modulus a fifth too high. The moduli are Voigt's averages, an upper bound. Neighbours are counted within 1.32 times the cation's usual distance to its three nearest anions, and their means are over the cations. The mean bond length averages each kind of bond's median. The formation energy is from the elements' crystals and molecules, whose runs had their own cutoff and k-meshes, with no correction. The electrons' responses are plain r²SCAN's. The spectrum is of independent electrons on a finer mesh, with the empty bands raised by HSE06's shift. Tauc's line is fitted where α is 30,000 to 200,000 per cm, and no gap is given where it ends well below the cells' lowest transitions. The index is at 633 nm, from ε∞ in a finite field, with that spectrum's dispersion.", "check_against_measurements": {"summary": "Against measurements on dense films and bulk glasses of oxides and oxynitrides, this method's mean error, and its root-mean-square error in a change, were: density 1% low and 5% (45 cases); Young's modulus 18% low and 21% (29 cases); index 1% high and 3% (34 cases); dielectric constant κ 3% low and 37% (76 cases); Tauc gap 13% low and 23% (31 cases, and 1 with no value). Over amorphous materials of all sorts, they were 1% high and 2% for 50 bond lengths, and 1% high and 13% for 53 coordination numbers. No formation energy or thermal conductivity was compared.", "properties": {"density": {"bar": "met", "least_change_taken_as_resolved": "12%"}, "Young's modulus": {"bar": "missed, with an error in a change of 21% (23% among films), against a bar of 11% and 64% for predicting no change", "least_change_taken_as_resolved": "26%"}, "refractive index": {"bar": "missed, with an error in a change of 4.1% among films, against a bar of 3.5% and 19% for predicting no change", "least_change_taken_as_resolved": "7%"}, "dielectric constant κ": {"bar": "missed, with an error in a change of 37% (45% among films), against a bar of 15% and 90% for predicting no change", "least_change_taken_as_resolved": "57%"}, "Tauc gap": {"bar": "missed, with an error in a change of 23%, against a bar of 9% and 39% for predicting no change", "least_change_taken_as_resolved": "26%"}, "mean bond length": {"bar": "missed, with an error in a change of 2.7% among films, against a bar of 2% and 22% for predicting no change", "least_change_taken_as_resolved": "4%"}, "mean coordination number": {"bar": "missed, with an error in a change of 13% (15% among films), against a bar of 10% and 69% for predicting no change", "least_change_taken_as_resolved": "17%"}}}, "known_limit": "In the comparison with measurements, five of nine films with much La or Zr had a calculated κ of 1.6 to 1.8 times the measured one, though two of LaLuO₃ had a third too little. So a rise in κ that comes from adding either may not be real.", "atoms_in_the_cell": {"Hf": 10, "O": 65, "Ti": 2, "Y": 6, "Zr": 16}, "density_g_per_cm3": 7.087, "youngs_modulus_gpa": 178.366, "mean_coordination": 7.0, "mean_bond_length_angstrom": 2.181, "formation_energy_ev_per_atom": -3.747, "static_dielectric_constant": 26.218, "refractive_index": 2.209, "tauc_gap_ev": 4.66, "bulk_modulus_gpa": 163.018, "shear_modulus_gpa": 67.684, "electronic_dielectric_constant": 4.719, "hse06_gap_between_levels_at_gamma_ev": 4.521, "failures": [], "structure_from_the_learned_potential": {"cubic_cell_side_angstrom": 10.508, "positions_angstrom": {"Hf": [[5.47, 4.119, 1.009], [0.543, 7.918, 5.455], [6.858, 6.388, 3.075], [6.456, 1.156, 3.008], [1.55, 6.498, 8.248], [1.399, 1.003, 5.91], [3.461, 9.544, 4.54], [8.626, 5.432, 5.914], [9.744, 3.507, 2.887], [10.174, 6.642, 2.466]], "O": [[3.272, 0.711, 9.815], [9.968, 0.503, 6.467], [3.25, 4.179, 4.589], [1.19, 8.448, 7.417], [8.163, 5.665, 7.811], [6.253, 8.447, 0.027], [7.351, 6.916, 5.183], [7.434, 0.14, 9.941], [6.235, 5.218, 10.032], [7.417, 10.056, 7.137], [9.831, 3.892, 5.026], [5.287, 5.71, 4.348], [5.067, 6.77, 1.811], [4.567, 3.131, 9.616], [6.196, 1.677, 5.109], [6.582, 2.426, 0.663], [3.111, 8.568, 2.667], [8.047, 2.474, 3.191], [3.442, 7.552, 8.102], [8.011, 0.063, 4.255], [3.141, 7.631, 5.173], [8.696, 8.504, 9.358], [5.052, 2.72, 3.052], [7.181, 4.017, 5.779], [10.188, 2.193, 1.323], [6.871, 8.484, 2.668], [4.184, 2.388, 6.635], [5.513, 0.315, 1.238], [1.455, 2.897, 6.597], [9.599, 8.386, 4.041], [8.689, 3.569, 9.813], [3.541, 4.559, 1.708], [3.386, 10.329, 6.483], [9.039, 3.083, 7.318], [1.462, 0.462, 7.864], [5.009, 4.76, 7.146], [2.485, 5.181, 6.961], [0.642, 7.156, 9.912], [1.575, 2.977, 9.382], [9.358, 8.426, 6.58], [8.85, 5.589, 3.585], [6.201, 7.561, 8.078], [5.091, 10.02, 8.528], [8.534, 0.158, 1.803], [3.538, 8.598, 0.054], [1.124, 9.653, 9.782], [8.351, 6.835, 1.309], [0.233, 4.926, 8.874], [5.557, 9.103, 5.655], [1.26, 10.461, 1.757], [10.174, 8.534, 1.625], [1.688, 6.508, 1.619], [1.011, 6.428, 4.097], [6.31, 1.78, 8.103], [1.227, 3.842, 3.285], [1.286, 9.672, 4.687], [10.484, 1.52, 4.125], [6.853, 4.655, 2.208], [0.154, 6.064, 6.453], [2.317, 2.521, 1.198], [9.96, 1.233, 9.374], [2.897, 5.376, 9.569], [2.806, 1.155, 4.311], [4.997, 10.221, 3.47], [10.256, 4.896, 1.317]], "Ti": [[10.136, 3.173, 8.667], [6.92, 9.076, 8.698]], "Y": [[3.294, 6.279, 3.228], [4.934, 6.957, 6.312], [9.043, 6.02, 9.805], [8.548, 1.972, 5.458], [4.814, 6.87, 9.757], [6.83, 3.934, 8.26]], "Zr": [[1.652, 8.484, 0.884], [4.958, 8.925, 1.759], [1.782, 4.518, 0.549], [8.084, 8.86, 0.918], [1.268, 4.548, 5.361], [3.238, 3.591, 8.0], [8.479, 1.697, 0.304], [7.755, 8.936, 5.367], [5.228, 3.674, 5.245], [2.959, 2.702, 3.075], [2.931, 9.598, 8.48], [5.317, 1.181, 9.881], [10.144, 9.795, 8.07], [10.189, 10.314, 3.121], [5.426, 0.567, 6.681], [1.344, 1.166, 10.501]]}}, "structure_relaxed_by_dft": {"cubic_cell_side_angstrom": 10.481, "positions_angstrom": {"Hf": [[5.468, 4.085, 1.032], [0.585, 7.892, 5.441], [6.843, 6.377, 3.063], [6.466, 1.143, 2.968], [1.526, 6.478, 8.234], [1.397, 1.009, 5.909], [3.458, 9.538, 4.527], [8.61, 5.417, 5.902], [9.706, 3.519, 2.88], [10.142, 6.655, 2.476]], "O": [[3.273, 0.721, 9.769], [9.935, 0.526, 6.463], [3.238, 4.157, 4.575], [1.193, 8.423, 7.406], [8.143, 5.66, 7.8], [6.235, 8.407, 0.024], [7.327, 6.883, 5.165], [7.422, 0.127, 9.898], [6.265, 5.204, 10.031], [7.379, 9.996, 7.102], [9.81, 3.886, 5.004], [5.257, 5.694, 4.337], [5.064, 6.752, 1.816], [4.593, 3.132, 9.599], [6.183, 1.664, 5.075], [6.578, 2.393, 0.707], [3.097, 8.54, 2.68], [8.027, 2.478, 3.199], [3.426, 7.522, 8.091], [8.018, 0.057, 4.237], [3.057, 7.625, 5.186], [8.673, 8.47, 9.332], [5.047, 2.717, 3.018], [7.155, 4.015, 5.764], [10.165, 2.201, 1.305], [6.863, 8.482, 2.685], [4.173, 2.374, 6.626], [5.499, 0.29, 1.205], [1.43, 2.899, 6.599], [9.602, 8.33, 4.012], [8.661, 3.546, 9.767], [3.54, 4.556, 1.704], [3.366, 10.306, 6.469], [9.015, 3.125, 7.28], [1.452, 0.468, 7.857], [4.987, 4.745, 7.135], [2.483, 5.175, 6.94], [0.646, 7.131, 9.905], [1.576, 2.967, 9.346], [9.348, 8.419, 6.538], [8.837, 5.58, 3.594], [6.161, 7.516, 8.052], [5.088, 9.979, 8.497], [8.481, 0.187, 1.8], [3.533, 8.575, 0.057], [1.117, 9.622, 9.759], [8.317, 6.835, 1.336], [0.224, 4.911, 8.867], [5.506, 9.069, 5.615], [1.272, 10.445, 1.758], [10.134, 8.542, 1.615], [1.671, 6.492, 1.627], [1.015, 6.385, 4.091], [6.324, 1.772, 8.069], [1.226, 3.841, 3.241], [1.265, 9.672, 4.679], [10.468, 1.533, 4.117], [6.869, 4.641, 2.207], [0.153, 6.051, 6.446], [2.323, 2.519, 1.176], [9.936, 1.223, 9.328], [2.881, 5.348, 9.544], [2.814, 1.156, 4.31], [4.983, 10.211, 3.44], [10.196, 4.9, 1.304]], "Ti": [[10.126, 3.166, 8.616], [6.897, 9.022, 8.667]], "Y": [[3.277, 6.256, 3.229], [4.873, 6.928, 6.306], [8.967, 5.954, 9.827], [8.525, 1.969, 5.445], [4.797, 6.823, 9.739], [6.807, 3.93, 8.23]], "Zr": [[1.648, 8.466, 0.883], [4.938, 8.893, 1.755], [1.754, 4.514, 0.565], [8.055, 8.859, 0.911], [1.269, 4.54, 5.34], [3.233, 3.589, 7.995], [8.469, 1.689, 0.275], [7.736, 8.894, 5.325], [5.214, 3.654, 5.222], [2.954, 2.687, 3.051], [2.93, 9.563, 8.455], [5.314, 1.17, 9.845], [10.107, 9.764, 8.055], [10.171, 10.294, 3.124], [5.417, 0.564, 6.654], [1.347, 1.164, 10.456]]}}, "run_times": ["melt and quench on the learned potential PET-MAD-S 1.6 (with VASP's single points, to correct its pressure), 6 runs (99 to 101 atoms): 4,647 to 5,883 s each on 4 vCPUs (AMD EPYC, Intel Xeon).", "r²SCAN+rVV10 relaxation in VASP, 6 runs (99 to 101 atoms): 387 to 1,672 s each on 16 vCPUs (AMD EPYC).", "r²SCAN response to a field in VASP, 4 runs (99 to 101 atoms): 1,125 to 1,532 s each on 16 vCPUs (AMD EPYC, Intel Xeon).", "r²SCAN+rVV10 force constants in VASP, 4 runs (99 to 101 atoms): 576 to 1,361 s each on 16 vCPUs (AMD EPYC, Intel Xeon).", "r²SCAN+rVV10 elastic constants in VASP, 6 runs (99 to 101 atoms): 805 to 1,313 s each on 16 vCPUs (AMD EPYC, Intel Xeon).", "HSE06 levels in VASP, 4 runs (99 to 101 atoms): 236 to 423 s each on 16 vCPUs (AMD EPYC, Intel Xeon).", "r²SCAN optical spectrum in VASP, 4 runs (99 to 101 atoms): 1,085 to 1,341 s each on 16 vCPUs (AMD EPYC)."]}